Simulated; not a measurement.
{"formula": "TmCd", "space_group": "Pm-3m", "property": "sound speeds, the Debye temperature, and rough estimates of the thermal conductivity", "method": {"name": "Christoffel's equation for sound, starting from the crystal as relaxed in BEEF-vdW", "program": "VASP 6.6.1", "run_in": "BEEF-vdW", "by_quantity": ["Debye temperature, longitudinal speed of sound, transverse speed of sound: BEEF-vdW, from the elastic constants"], "in_general": "The elastic constants, from strained cells in the ground state's own method, give the speeds and the Debye temperature. Cahill's model gives the conductivity of a glass, and Slack's formula a rough one for the crystal, with no scattering calculated and the anharmonicity guessed from Poisson's ratio. In our test on 51 measured crystals, with r²SCAN's elastic constants, Slack's was typically off by a factor of 2.6, either way. The ground state's own program gives the stresses. Our own scripts fit the elastic constants to them, and apply the published formulas.", "caveats": ["Our PAW files hold the 4f electrons of Tm in the core, as those of a trivalent ion, so its 4f moments and levels are left out unless a method treats that shell by name."]}, "structure": {"cell": {"a": 3.713}, "sites": [["Tm", "1a", 0, 0, 0], ["Cd", "1b", 0.5, 0.5, 0.5]], "relaxed_in": "BEEF-vdW", "starting_structure": "a measured one from the Crystallography Open Database"}, "values": {"longitudinal_sound_speed_of_a_polycrystal_in_km/s": 3.23, "shear_sound_speed_of_a_polycrystal_in_km/s": 1.73, "Debye_mean_of_the_sound_speeds_in_km/s": 1.87, "highest_sound_speed_in_any_direction_in_km/s": 3.62, "lowest_sound_speed_in_any_direction_in_km/s": 1.17, "acoustic_impedance_of_a_polycrystal_in_MRayl": 29.5, "Debye_temperature_from_the_elastic_constants_in_K": 189, "least_lattice_thermal_conductivity_at_300_K_by_Cahill's_model_in_W/(m_K)": 0.42, "lattice_thermal_conductivity_at_300_K_by_Slack's_formula_in_W/(m_K)": null}, "notes_on_the_results": {"notes": ["Sound, from the elastic constants by VASP's BEEF-vdW: in a polycrystal 3.23 km/s lengthwise and 1.73 in shear, from a bulk modulus of 59.0 GPa, a shear modulus of 27.2 GPa and a density of 9.13 g/cm³. Its acoustic impedance is 29.5 MRayl.", "The three waves' speeds in km/s are 2.88, 2.23 and 2.23 along a. Over all directions they range from 1.17 to 3.62.", "Debye temperature: 189 K, from a mean speed of 1.87 km/s, which is over the single crystal's directions and weights the slowest waves most.", "Cahill's model gives 0.42 W/(m K) at 300 K for the conductivity that its lattice would have as a glass, which is roughly the least that it could have.", "In BEEF-vdW it is a metal, whose electrons carry and scatter heat, so Slack's estimate is left out."]}, "run_times": {"this_calculation": ["The learned potential PET-OMat, finite-difference Hessian to precondition DFT's relaxation, 2 runs (2 atoms): 1 to 2 s each on 4 vCPUs (Intel Xeon).", "VASP, BEEF-vdW relaxation in a fixed cell for the elastic constants, 2 runs (2 atoms, 22×22×22 k-mesh, 1 step): 2.7 min each on 16 vCPUs (AMD EPYC).", "Together these used 86 vCPU-minutes."]}}